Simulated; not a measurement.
{"material": "amorphous Si₆₃Y₃₇ oxide", "nominal_atomic_percent": {"O": 64.48, "Si": 22.38, "Y": 13.14}, "how_its_cells_were_made": "The learned potential PET-MAD-S 1.6 cooled 6 melts of about 101 atoms (starting temperature 3700 to 4200 K) at 80 to 93 K/ps, with its pressure corrected to DFT's, to 45% of their starting temperature, and then to 300 K in a few ps. VASP, in r²SCAN+rVV10 without spin, then relaxed each glass's atoms and volume at 0 K. Springs kept the hot anions from pairing. So fast a quench leaves more disorder than a real glass has, and the composition may really crystallise or unmix.", "cell": "Number 5 of 6. One cell's values scatter about the glass's.", "atoms_in_the_cell": {"O": 67, "Si": 23, "Y": 14}, "structure": {"method": "A learned potential's quench, last relaxed in r²SCAN+rVV10 by our DFT code.", "cubic_cell_side_angstrom": 11.133, "positions_angstrom": {"O": [[5.2, 9.4, 1.54], [7.23, 4.89, 6.57], [9.38, 0.32, 0.32], [6.91, 10.54, 11.02], [0.53, 6.7, 10.7], [10.87, 7.99, 8.36], [2.68, 9.73, 1.78], [8.96, 4.2, 8.28], [9.01, 9.01, 10.09], [3.78, 7.01, 1.69], [9.46, 8.51, 5.84], [4.56, 2.32, 4.86], [7.04, 0.32, 7.53], [7.34, 7.4, 1.09], [10.92, 7.61, 3.99], [7.31, 10.63, 2.47], [1.47, 2.42, 3.13], [9.85, 7.07, 1.43], [3.16, 5.31, 3.59], [4.13, 0.2, 3.27], [0.67, 0.19, 1.92], [1.34, 9.39, 6.42], [3.08, 4.45, 8.82], [9.47, 9.83, 3.45], [9.84, 1.51, 8.49], [3.72, 8.9, 7.83], [3.08, 4.53, 1.18], [2.41, 7.08, 5.41], [8.45, 7.23, 8.16], [11.09, 3.58, 9.56], [1.17, 6.3, 2.05], [9.54, 5.61, 5.88], [8.92, 1.18, 4.06], [8.28, 7.45, 3.84], [4.34, 0.15, 0.03], [3.8, 2.32, 9.87], [0.12, 0.64, 5.85], [4.35, 8.78, 3.78], [2.59, 0.54, 5.41], [1.5, 3.0, 7.28], [8.73, 2.63, 10.47], [8.36, 2.3, 1.87], [5.65, 6.57, 4.89], [8.46, 5.09, 2.07], [1.42, 10.56, 10.59], [0.84, 5.01, 4.83], [7.6, 10.62, 5.2], [9.42, 2.92, 6.15], [1.72, 0.22, 7.96], [8.6, 5.72, 10.54], [10.05, 3.42, 3.62], [5.2, 8.98, 10.02], [1.06, 5.66, 7.61], [0.34, 8.86, 1.16], [6.34, 8.89, 6.59], [5.26, 6.81, 8.52], [5.01, 10.91, 5.74], [5.7, 3.73, 8.44], [2.25, 1.78, 0.59], [5.11, 4.56, 10.73], [5.51, 4.86, 2.35], [10.89, 2.4, 0.96], [7.42, 3.4, 4.18], [2.92, 7.69, 9.84], [4.77, 2.54, 1.21], [3.13, 4.71, 6.15], [9.25, 10.04, 7.86]], "Si": [[4.1, 0.8, 4.8], [2.16, 4.47, 7.48], [1.33, 10.15, 1.02], [4.3, 7.99, 9.09], [4.69, 4.18, 1.17], [9.66, 2.97, 9.16], [4.04, 9.84, 2.63], [6.44, 10.48, 6.38], [3.85, 1.64, 0.26], [4.45, 3.79, 9.39], [2.78, 5.87, 2.07], [0.3, 7.25, 1.01], [8.45, 6.21, 0.94], [5.41, 10.04, 0.06], [8.77, 4.33, 6.55], [2.36, 5.55, 4.96], [9.33, 8.57, 8.55], [8.21, 10.89, 3.7], [8.62, 2.71, 3.41], [9.54, 8.4, 4.24], [1.05, 1.76, 1.77], [9.36, 1.88, 0.69], [1.46, 11.0, 6.38]], "Y": [[8.57, 9.42, 1.09], [5.55, 4.23, 4.69], [7.59, 7.12, 5.99], [6.9, 5.5, 8.98], [9.19, 0.7, 6.46], [0.53, 2.74, 5.03], [4.28, 8.19, 5.85], [1.44, 1.85, 9.27], [10.58, 5.84, 9.2], [8.26, 0.03, 9.48], [10.05, 5.6, 3.47], [1.69, 9.16, 8.88], [0.33, 7.4, 6.17], [5.7, 7.19, 2.66]]}}, "density": {"method": "The volume that VASP's r²SCAN+rVV10 gave after the learned potential's quench.", "known_error": "It was 4% from the measured density (root mean square) in 45 oxide glasses and dense films.", "g_per_cm3": 3.57}, "thermal_conductivity": {"method": "Calculated by the harmonic theory of Allen and Feldman, in r²SCAN+rVV10 without spin, by our plane-wave PAW DFT code. That relaxed the cell's atoms again at its volume, to 0.003 eV/Å, and found its force constants by perturbation theory, at 500 eV and Γ. They were interpolated to 4×4×4 wavevectors, with the long-ranged forces of the Born charges. A mode's diffusivity sums its couplings to the others by the heat flux, and we gave that sum's delta function a Gaussian's standard deviation of 1.3 meV, which is four spacings of the lower half of the modes. The modes have Bose–Einstein statistics, and the structure is frozen at every temperature. Anharmonicity, the long free paths of sound waves, any electrons' heat and a film's interfaces are left out.", "known_error": "It usually reads low, and it failed its check on films. For about 55 bulk oxide glasses at room temperature, it gave a median 0.8 of the measured value, and 0.65 to 1.1 for eight in ten. About a quarter of those were measured as diffusivities, which we multiplied by our own heat capacities. For 19 oxide and nitride films the median was 0.8 too, but that range was 0.5 to 1.6, and it predicted the changes between one laboratory's films no better than assuming none. In–Zn and In–Ga–Zn oxides read 0.45 to 0.75, and no oxide of Hf or Zr could be checked. Other temperatures are nearly unchecked, and the cold values can be much lower still, as Si₃N₄'s was at 100 K.", "at_300_k_w_per_m_k": 0.765, "along_x_y_and_z_at_300_k_w_per_m_k": [0.676, 0.799, 0.821], "by_temperature_w_per_m_k": {"100 K": 0.419, "150 K": 0.559, "200 K": 0.652, "250 K": 0.717, "300 K": 0.765, "400 K": 0.83, "500 K": 0.871, "600 K": 0.897}}, "dielectric_response": {"method": "Perturbation theory in r²SCAN+rVV10 by our DFT code, on a shifted 2×2×2 mesh, with the ions' part from the harmonic modes at Γ. One soft mode can dominate that part in a cell.", "known_error": "These weren't themselves checked against measurements. In 356 oxide cells both constants were a median 2% above those of a method in VASP, whose static constant erred by about 25% against measured oxides. That one was 1.6 to 1.8 times too high for five of nine films with much La or Zr, and only 0.4 to 0.6 of the four highest measured constants, those of Nb₂O₅, SrTa₂O₆, LaLuO₃ and a bismuth borate.", "electronic_dielectric_constant": 2.88, "static_dielectric_constant": 9.39, "mean_born_charges_e": {"O": -1.87, "Si": 3.25, "Y": 3.62}}, "run_times": ["r²SCAN+rVV10 relaxation, perturbation theory with a field and Allen–Feldman sums in our DFT code (104 atoms): 717 s on 16 vCPUs (AMD EPYC)."]}